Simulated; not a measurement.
{"formula": "C5H12BrNO", "space_group": "P2_1/m", "property": "orbital make-up of the electronic states", "method": {"name": "r²SCAN+rVV10, with Löwdin's projections of the states", "program": "our DFT code", "known_error": "In our tests on 61 crystals, our DFT code and VASP agreed within 0.05 eV on a centre and 1 point on a share nine times in ten, but another choice of orbitals often changes a share by 10 to 60% of itself, and typically moves a centre by 0.1 eV, or by 0.3 for an early metal's d and 0.7 for a metal's p."}, "notes": ["Our DFT code projects the states on free atoms' orbitals, made orthogonal by Löwdin's method, and our own script averages over energy, so counts and shares are approximate.", "A shell's centre is the mean energy of the middle 80% of its filled states, over all its element's atoms, and its marks are the means around their 10% and 90% points. Its count includes its share of the bonds, so a formally empty shell has one too.", "Energies are from the valence-band top, and states are counted down to −12 eV. A shell may have gaps between its marks, so its centre is a mean and needn't be a level. Weight in a distant band can pull a mark far out, and the centre too.", "The shares of the highest filled and the lowest empty state are means over any states that are degenerate with them. Those within 0.3 eV can differ, since a flatter band nearby can outweigh that state.", "These states are calculated without spin–orbit coupling, which would split Br 4p.", "The remaining notes are on the crystal's structure and ground state.", "In a crystal of molecules, the gap in r²SCAN+rVV10 was typically 35 to 45% narrower than by G₀W₀ in our tests."], "caution": "Some of these results are doubtful; see the notes after them.", "structure": {"cell": {"a": 7.216, "b": 7.213, "c": 7.3, "beta": 92.77}, "sites": [["C", "2e", 0.0567, 0.25, 0.197], ["C", "4f", 0.2399, 0.5795, 0.8255], ["C", "4f", 0.442, 0.5891, 0.7799], ["H", "2e", 0.0627, 0.25, 0.0481], ["H", "2e", 0.8547, 0.25, 0.3872], ["H", "4f", 0.1216, 0.1254, 0.2548], ["H", "4f", 0.1694, 0.0393, 0.7608], ["H", "4f", 0.2246, 0.5752, 0.9737], ["H", "4f", 0.4545, 0.5908, 0.6305], ["H", "4f", 0.4842, 0.5321, 0.1654], ["O", "2e", 0.4715, 0.25, 0.1418], ["N", "2e", 0.8586, 0.25, 0.2431], ["Br", "2e", 0.8411, 0.25, 0.6794]], "relaxed_in": "r²SCAN+rVV10", "starting_structure": "a measured one from the Crystallography Open Database"}, "values": {"filled_shells": {"C 2p": {"electrons_per_atom": 2.9, "centre_eV": -5.34, "lower_mark_eV": -8.7, "upper_mark_eV": -2.9}, "H 1s": {"electrons_per_atom": 0.7, "centre_eV": -5.56, "lower_mark_eV": -10.9, "upper_mark_eV": -2.9}, "O 2p": {"electrons_per_atom": 4.5, "centre_eV": -3.71, "lower_mark_eV": -8.7, "upper_mark_eV": -0.8}, "N 2p": {"electrons_per_atom": 3.3, "centre_eV": -7.15, "lower_mark_eV": -11.3, "upper_mark_eV": -3.3}, "Br 4p": {"electrons_per_atom": 5.7, "centre_eV": -0.22, "lower_mark_eV": -0.9, "upper_mark_eV": 0.0}}, "shares_within_0.3_eV_of_the_valence_band_top_percent": {"Br 4p": 87, "C 2p": 5, "O 2p": 4, "H 1s": 1, "N 2p": 1, "the rest": 1}, "shares_within_0.3_eV_of_the_conduction_band_bottom_percent": {"H 1s": 29, "C 2p": 14, "O 2p": 2, "N 2p": 1, "Br 4p": 1, "the rest": 53}, "shares_of_the_highest_filled_state_percent": {"Br 4p": 82, "C 2p": 6, "N 2p": 4, "O 2p": 4, "H 1s": 2, "the rest": 1}, "shares_of_the_lowest_empty_state_percent": {"H 1s": 39, "C 2p": 10, "O 2p": 2, "N 2p": 1, "the rest": 49}}, "ground_state": {"method": "r²SCAN+rVV10", "program": "our DFT code", "energy_above_hull_meV_per_atom": 155, "magnetic_order": "none"}, "notes_on_the_results": {"notes": ["What a shell has below the lowest energy that is counted, as in the 2s bands of N, O and F, is left out, so its count can be short. That limit may run through a band here, so the marks and centres of H 1s and N 2p may depend on it.", "The rest of the states lies in shells that aren't named, such as most elements' outer s, or in no orbital, as between the atoms. At the conduction-band bottom it is so large that the named shells are a poor description.", "The remaining notes are on the crystal's structure and ground state.", "Its volume ends 5% smaller than in the measured structure from which it began. The calculation leaves out thermal and zero-point expansion."]}, "run_times": {"this_property": ["Our DFT code, r²SCAN+rVV10 single point with density of states (40 atoms, 4×4×4 k-mesh, 8×8×8 k-mesh for the density of states): 59 s on 16 vCPUs (Intel Xeon)."]}}